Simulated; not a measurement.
{"what": "the N 1s and Si 2p XPS lines at a defect", "defect": "N in place of Si", "passivant": "H", "place": "3.7 Å into the Si from interface 1, the (001) interface of Si₀.₇₅Ge₀.₂₅ under Si", "stack": "Si₀.₇₅Ge₀.₂₅ on Si(001)", "model": "The clean cell has 240 atoms and is 12.2 × 12.2 Å in the plane. It repeats 17 Å of Si₀.₇₅Ge₀.₂₅ and 16 Å of Si, with no vacuum. The cell is a coherent (001) superlattice of 17 Å of Si₀.₇₅Ge₀.₂₅ and 16 Å of Si, with Si's r²SCAN lattice constant in the plane (a = 5.444 Å). The Si₀.₇₅Ge₀.₂₅ is compressed by 0.9%. The alloy is quasi-random, with nearly its mean composition in each plane, and its band edges are those of a small cell that was chosen to match larger random ones'. It was built from the ideal lattices, and r²SCAN relaxed its atoms and, with the alloy ordered, its period.", "method": "XPS binding energies by ΔSCF in VASP 6.6.1, with plane waves to 420 eV and PAW potentials, in the screened hybrid HSE06, the meta-GGA r²SCAN and the GGA PBEsol, each self-consistent. A binding energy is the total energy with one core electron taken from one atom, less the ground state's, with the atoms held. The valence electrons relax about the hole. The hole is spherical and has no spin, and the other core electrons are frozen, so there are no multiplets, spin–orbit splittings, satellites or widths. The structures were relaxed beforehand in our DFT code's HSE06. The runs have the one k-point (¼, ¼, ¼). The electron leaves the cell, and the hole's periodic images are removed by this study's own solution of Komsa and Pasquarello's model, with the layers' calculated optical permittivities. That leaves a lone hole at its nearest interface, with the thick layer on each side going on for ever, and with any layer of under 8.5 Å between them as it is. No layer has free carriers. The defect has the lowest form that a search found near its site, from starts that were built by rule or proposed by learned potentials. It's named as it was built, and its bonds show what it became. Only a few of the added and near atoms have a hole. Most near ones were picked for a bond to an added atom or for the largest change of their potential in our DFT code, so they aren't typical. Each charge has the spin that a search for lower electronic states found in our DFT code, and keeps it with the hole. Of the charges that stayed at the defect, those given are up to three that HSE06 has lowest as the Fermi level crosses the gap of Si₀.₇₅Ge₀.₂₅, with the one at its top, and the neutral one of a bare O vacancy. None under −4 was tried, and those over +4 only for some impurities and added protons. The defect's own images are removed by that model too, with static permittivities, and its cell is lined up with the clean stack at the far atoms. The PAW files are Ge_d_GW, H, N and Si_GW. VASP's warning from BRMIX comes once, as a charged cell's run starts from neutral atoms' densities, and is harmless there. Where mixing didn't settle, a run went on by direct minimisation, and any error from FEXCP is that first try's.", "known_errors": "Against measurements, this study's HSE06 values (r²SCAN's at metals) were off on average by 0.32 eV (28.4%) in 55 shifts of atoms at interfaces or defects (with the right sign in 50 of the 51 of 0.3 eV or more), 0.33 eV (12.1%) in 16 shifts between layers (with the right sign in 16 of the 16 of 0.3 eV or more) and 0.42 eV (42% of a typical shift of 1 eV) in 38 lines counted from another element's or from a metal's Fermi level. Our marks are 25% with nine right signs in ten for each of the first two groups, and 0.5 eV for the third. By those, the first misses. Without GeO₂'s values, whose miss led us to change Ge's PAW file, the first group was 0.29 eV (26.6%) off, and the first misses. 49 more measured values have no calculated one. A measured peak's assignment to a bonding is itself often inferred, and some were measured on another shell, as Ga's and Ge's 3d. Of the shifts in the first two groups, Si's 36 were 0.20 eV (10.8%) off. As a test of the frozen core, HSE06's shifts between gas molecules were set against all-electron ΔSCF in PySCF: N 1s was, on average over 5 shifts, 0.07 eV (2%) off; Si 2p was, on average over 5 shifts, 0.26 eV (12%) too large. In r²SCAN, a cell of twice the area moved six shifts in three clean stacks by up to 0.04 eV (4% of a shift of 1 eV), and a 4 × 4 mesh of k-points by up to 0.01. A shift between two layers includes this model's interface dipole. Its error can only be judged from the band offsets, which have the functional's own error too. In our DFT code's HSE06 its barrier for holes from Si₀.₇₅Ge₀.₂₅ into Si, as a mean over its interfaces, is 0.04 eV (21%) over the median of 4 laboratories' measurements. Over this study's defects the size checks average 0.02, 0.03 and 0.07 eV at charges 0, ±1 and ±2 (about 9, 3 and 6% of the initial-state changes), though far-reaching forms have none. At ±3 and ±4, where few have one, the correction for the defect's images averages 0.4 eV (25%). No higher charge has one, so those are the least sure. ", "conventions": "A shift is positive where the binding energy is higher, and counts from a layer's mean line in the clean stack: Si 2p from that of the Si₀.₇₅Ge₀.₂₅. A mean line is that of the layer's regular inner atoms, with their mean initial state and the mean screening of up to three of them. A shift's initial-state part is that of the core's Kohn–Sham level in the ground state, and its final-state part is the rest, which comes from how the hole is screened. Each binding energy is calculated as a difference from the same line in a gas, and put on an absolute scale by the measured N 1s at 405.56 eV in NH₃ (as given in Huang, J. Chem. Theory Comput., 20, 7990, 2024) and Si 2p at 107.3 eV in SiH₄ (as given in Ozaki, arXiv:1607.05544, 2016). A shift uses no measured value. The valence edge of Si₀.₇₅Ge₀.₂₅ is its bulk's, at the layer's middle in the clean stack, in each functional's own bands, and a crystal's includes spin–orbit coupling. Its distance from this cell's last filled level is our DFT code's, with r²SCAN's for PBEsol. A measurement from the Fermi level is higher by that level's height over the edge. An IAO charge is an atom's charge in our DFT code's intrinsic atomic orbitals, in HSE06, without the hole. Atoms keep their numbers in the clean stack. A depth counts from the plane that divides two layers, which an interface's own atoms can lie on either side of. Interface 1 is the (001) interface of Si₀.₇₅Ge₀.₂₅ under Si. Interface 2 is the (001) interface of Si under Si₀.₇₅Ge₀.₂₅. Added atoms follow the last. A change is an atom's binding energy with the defect, less its own in the clean stack. Places in Å count from the defect's centre, with z across the layers.", "mean_lines_of_the_clean_stack": [{"line": "Si 2p", "layer": "Si₀.₇₅Ge₀.₂₅", "inner_atoms": 60, "of_which_a_hole_counts_in_the_mean": 1, "shift_eV": "the zero", "Si 2p binding energy from the valence edge of Si₀.₇₅Ge₀.₂₅, eV": {"HSE06": 99.37, "r²SCAN": 99.5, "PBEsol": 99.82}, "standard_deviation_of_their_initial_state_shifts_in_PBEsol_eV": 0.05, "slope_of_the_layer's_initial_state_shifts_along_z_in_PBEsol_eV_per_nm": 0.0, "part of the line that is screening by the other layers, in the continuum model, eV": 0.0}, {"line": "Si 2p", "layer": "Si", "inner_atoms": 80, "of_which_a_hole_counts_in_the_mean": 1, "shift_eV": {"HSE06": 0.0, "r²SCAN": 0.0, "PBEsol": 0.0}, "Si 2p binding energy from the valence edge of Si₀.₇₅Ge₀.₂₅, eV": {"HSE06": 99.37, "r²SCAN": 99.5, "PBEsol": 99.81}, "standard_deviation_of_their_initial_state_shifts_in_PBEsol_eV": 0.0, "slope_of_the_layer's_initial_state_shifts_along_z_in_PBEsol_eV_per_nm": 0.0, "part of the line that is screening by the other layers, in the continuum model, eV": 0.0}], "the_same_atoms_in_the_clean_stack": [{"atom": "Si140", "place": "2.0 Å into the Si from interface 1", "bonds_angstrom": {"Si130": 2.354, "Si150": 2.355, "Si145": 2.359, "Si125": 2.362}, "iao_charge": 0.0, "Si 2p shift, eV": {"HSE06": 0.01, "r²SCAN": 0.0, "PBEsol": 0.0}, "parts_of_PBEsol's_shift_eV": {"initial_state": -0.03, "final_state": 0.03}}, {"atom": "Si155", "place": "4.8 Å into the Si from interface 1", "bonds_angstrom": {"Si148": 2.355, "Si168": 2.357, "Si165": 2.357, "Si145": 2.358}, "iao_charge": 0.0, "Si 2p shift, eV": {"HSE06": 0.0, "r²SCAN": 0.0, "PBEsol": 0.0}, "parts_of_PBEsol's_shift_eV": {"initial_state": -0.03, "final_state": 0.03}}], "with_the_defect": [{"charge": "0", "net_spin_moment_mu_B": 0, "Fermi levels at which our DFT code's HSE06 has it lowest of the charges that stayed at the defect, in eV over the valence edge of Si₀.₇₅Ge₀.₂₅ where that layer comes nearest, in a gap of 0.91 eV": [0.0, 0.91], "place": "3.3 Å into the Si from interface 1", "new_bonds_angstrom": {"Si135–N241": 1.83, "Si140–H242": 1.47, "Si155–N241": 1.83, "Si160–N241": 1.83}, "atoms_with_a_hole": [{"atom": "N241", "which": "added", "place": "3.9 Å into the Si from interface 1", "bonds_angstrom": {"Si160": 1.828, "Si135": 1.828, "Si155": 1.83}, "bond_angles_degrees": [119, 119, 120], "iao_charge": -0.96, "N 1s binding energy from the valence edge of Si₀.₇₅Ge₀.₂₅, eV": {"HSE06": 397.27, "r²SCAN": 397.44, "PBEsol": 397.74}}, {"atom": "Si140", "which": "bonded to the added H", "place": "1.9 Å into the Si from interface 1", "bonds_angstrom": {"H242": 1.472, "Si150": 2.322, "Si130": 2.324, "Si125": 2.328}, "iao_charge": 0.05, "Si 2p shift, eV": {"HSE06": -0.32, "r²SCAN": -0.31, "PBEsol": -0.33}, "parts_of_PBEsol's_shift_eV": {"initial_state": -0.53, "final_state": 0.2}, "change_eV": {"HSE06": -0.33, "r²SCAN": -0.31, "PBEsol": -0.34}, "parts_of_PBEsol's_change_eV": {"initial_state": -0.51, "final_state": 0.17}}, {"atom": "Si155", "which": "bonded to the added N", "place": "4.7 Å into the Si from interface 1", "bonds_angstrom": {"N241": 1.83, "Si168": 2.35, "Si165": 2.434, "Si148": 2.438}, "iao_charge": 0.41, "Si 2p shift, eV": {"HSE06": 0.97, "r²SCAN": 0.95, "PBEsol": 0.85}, "parts_of_PBEsol's_shift_eV": {"initial_state": 0.75, "final_state": 0.1}, "change_eV": {"HSE06": 0.96, "r²SCAN": 0.95, "PBEsol": 0.85}, "parts_of_PBEsol's_change_eV": {"initial_state": 0.78, "final_state": 0.07}}], "near_atoms_angstrom": {"N241": [-0.77, -0.26, 0.6], "H242": [0.77, 0.26, -0.6], "Si135": [-1.84, -0.62, -0.83], "Si155": [-0.86, 1.38, 1.41], "Si160": [0.14, -1.62, 1.41], "Si140": [1.93, 0.66, -1.42], "Si128": [-2.45, 1.12, -2.43], "Si124": [-1.32, -2.4, -2.41], "Si148": [-1.32, 3.41, 0.14], "Si149": [0.98, -3.53, 0.14], "Si170": [2.12, -1.2, 2.74], "Si165": [0.98, 2.25, 2.74], "Si150": [3.59, 1.23, 0.1], "Si130": [2.44, -1.25, -2.63], "Si125": [1.16, 2.47, -2.67], "Si147": [-3.84, -1.3, 0.19], "Si168": [-2.66, 1.12, 2.89], "Si164": [-1.45, -2.51, 2.88], "Si175": [-2.05, -0.69, 4.25]}, "PBEsol's initial-state changes of the near atoms' lines, with no hole, eV": {"Si135 2p": 0.78, "Si155 2p": 0.78, "Si160 2p": 0.76, "Si140 2p": -0.51, "Si128 2p": 0.14, "Si124 2p": 0.15, "Si148 2p": 0.13, "Si149 2p": 0.14, "Si170 2p": 0.13, "Si165 2p": 0.15, "Si150 2p": -0.12, "Si130 2p": -0.15, "Si125 2p": -0.16, "Si147 2p": -0.08, "Si168 2p": -0.09, "Si164 2p": -0.11, "Si175 2p": -0.06}}], "agreement_of_the_functionals_on_the_changes": {"margin": 0.1, "all methods": {"on_each_atom's_sign": {"agree": 2, "disagree": 0}, "on_each_pair's_order": {"agree": 1, "disagree": 0}}, "r²SCAN against HSE06": {"on_each_atom's_sign": {"agree": 2, "disagree": 0}, "on_each_pair's_order": {"agree": 1, "disagree": 0}, "mean_difference": 0.005, "mean_absolute_difference_as_percent_of_the_mean_size": 2.3, "mean_absolute_difference_in_changes_between_atoms_as_percent_of_their_mean_size": 2.3}, "PBEsol against HSE06": {"on_each_atom's_sign": {"agree": 2, "disagree": 0}, "on_each_pair's_order": {"agree": 1, "disagree": 0}, "mean_difference": -0.06, "mean_absolute_difference_as_percent_of_the_mean_size": 9.3, "mean_absolute_difference_in_changes_between_atoms_as_percent_of_their_mean_size": 7.8}}, "median minutes for one hole on 32 CPUs, with each functional starting from the last one's orbitals": {"PBEsol": 5.4, "r²SCAN": 6.3, "HSE06": 31.0}, "run_times": ["single points of the ground state in VASP, in PBEsol, then r²SCAN, then HSE06, 2 runs (240 to 241 atoms): 2,341 to 3,167 s each on 32 vCPUs (AMD EPYC).", "single points with a core hole in VASP, in PBEsol, then r²SCAN, then HSE06, 7 runs (240 to 241 atoms): 1,980 to 2,777 s each on 32 vCPUs (AMD EPYC, Intel Xeon)."]}